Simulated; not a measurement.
{"step": "CHCHCHCHCH* → CHCHCCHCH* + H*", "face": "Mo(110)", "about": "Part of a network of reactions for the thermal atomic layer deposition of Mo on itself. The slab was cut from the crystal at rev-vdW-DF2's lattice (a = 3.149 Å), and is 6.7 Å thick, with its lowest 50% of atoms held. In rev-vdW-DF2's tests of this slab with Cl, CO and an adatom, a finer k-mesh than the energies' moved an energy of adsorption by up to 0.03 eV (1.5%), a wider cell (where the site was the same) by 0.02 eV (0.8%), and more held layers by 0.02 eV (0.9%), where the percentages are of those energies' mean size. ", "method": "Plane-wave PAW DFT in our DFT code. rev-vdW-DF2 made the structures and vibrations, from starts that learned potentials proposed, and r²SCAN+rVV10, optB88-vdW and RPBE are single points on those structures. optB88-vdW is close kin to rev-vdW-DF2, so their agreement shows little, and RPBE has no dispersion, so it binds large fragments too weakly. A star marks what is adsorbed. Each fragment is alone in its cell on a clean face, where a film that grows is crowded and rough. Energies are electronic, with no zero-point energy unless they say so. The slab is Mo64, with its lowest 32 atoms held, in a cell of 1.12 nm² by 22.5 Å, with a dipole correction. Its k-mesh is 2×2 shifted for structures and 3×3 for energies, which are extrapolated from a Gaussian smearing of 0.2 eV. Each energy had a search for lower electronic states. rev-vdW-DF2's also tested for a magnet, and the other methods have spin only where it found one. Wavenumbers are with the slab held still, so by the reduced mass the stretch of a bond to one of its atoms is too low, by up to about half where that atom is much the lighter. Reactants and products are each at their lowest found, and apart, from runs that aren't among those timed here. Atoms count as bonded within 1.22 times the sum of their covalent radii plus 0.1 Å, and hollows of different stacking aren't told apart.", "search": "The learned potential PET-MAD began 18 scans and 40 guesses with the bonds half made, and refined the lowest, which it also tried at 24 other places. Another learned potential climbed from 32 copies of the lowest tops. DFT tried 2 of the lowest paths, and a lower one may exist. Moves between sites and conformers are taken to be faster than the step. One calculator jumped between all these structures, which is the likely cause of any warning on its trajectory's energy.", "known_errors": ["Against 15 barriers of small molecules on Ru, Rh, Ir and NiAl, derived from measurements (three are those of functionals that match molecular beams, one of them RPBE), the mean absolute error was 0.41 eV (46% of the mean size) in rev-vdW-DF2, 0.50 (55%) in r²SCAN+rVV10, 0.35 (39%) in optB88-vdW and 0.16 (18%) in RPBE. On average rev-vdW-DF2 put the 7 from the gas 0.56 eV (77%) too low, the 5 splittings on the surface 0.29 eV (31%) too low and the 3 recombinations 0.28 eV (22%) too high. In rev-vdW-DF2, 29 differences between them of over 0.2 eV (0.87 on average) were 58% off, and 86% had the right sign. So rev-vdW-DF2 missed our pass mark (0.2 eV and 25%, with differences under 50% off and 85% right in sign). RPBE met it. Trends between faces are barely tested. No measured case had a halogen, a precursor or a large ligand, or was on Mo or a silicide.", "A random 162 steps were searched again on PET-MAD alone, about three times as hard and from another seed. In rev-vdW-DF2 its top was over 0.1 eV lower (about 14% of a typical barrier) in 24, and that much higher in 11. Only 10 of the lower ones were converged saddles that lead to the products, and those were at most 0.5 eV lower.", "As a test of the program alone, VASP made r²SCAN+rVV10 single points on the same structures for 1099 steps of smaller fragments without spin. Its barriers differed from our DFT code's by a mean 0.004 eV (0.6% of their mean size), and by at most 0.03."], "outcome": "The top is a saddle that was converged on DFT's forces, with a negative curvature along its mode. DFT relaxations from its two sides gave the structures before and after it. Those could stop at 0.05 eV/Å, so either may be a shelf and no true minimum.", "top_above_the_reactants_eV": {"rev-vdW-DF2": 0.43, "r²SCAN+rVV10": 0.4, "optB88-vdW": 0.48, "RPBE": 0.49, "range": "0.09 eV, 20% of their mean size (0.08 eV without RPBE)"}, "reaction_energy_eV": {"rev-vdW-DF2": -0.44, "r²SCAN+rVV10": -0.53, "optB88-vdW": -0.42, "RPBE": -0.38, "range": "0.15 eV, 34% of their mean size (0.11 eV without RPBE)", "signs": "agree"}, "rates": {"about": "By transition-state theory, at kT/h over the highest in free energy of the top and the two sides, with no tunnelling, diffusion or count of equivalent paths. Where two fragments meet, a constant is per site, and is to be multiplied by both coverages. The adsorbate's atoms vibrate harmonically on a rigid slab, with imaginary modes and those under 50 cm⁻¹ raised to that, which understates the entropy of what is loosely bound.", "°C": [200, 300, 400], "forward": {"rev-vdW-DF2_zero_point_change_to_the_top_eV": -0.19, "rev-vdW-DF2_prefactor_over_the_top_at_300_°C_per_s": "1.2e+13", "log10_rate_constant_per_s": {"rev-vdW-DF2": [10.5, 11.0, 11.4], "r²SCAN+rVV10": [10.7, 11.2, 11.6], "optB88-vdW": [9.9, 10.5, 11.0], "RPBE": [9.8, 10.5, 10.9], "range": [0.9, 0.7, 0.7], "range_without_RPBE": [0.8, 0.7, 0.6]}}, "backward": {"rev-vdW-DF2_zero_point_change_to_the_top_eV": -0.03, "rev-vdW-DF2_prefactor_over_the_top_at_300_°C_per_s": "9.0e+12", "log10_rate_constant_per_s": {"rev-vdW-DF2": [4.0, 5.6, 6.7], "r²SCAN+rVV10": [3.3, 5.0, 6.2], "optB88-vdW": [3.6, 5.3, 6.5], "RPBE": [4.0, 5.6, 6.7], "range": [0.7, 0.6, 0.5], "range_without_RPBE": [0.7, 0.6, 0.5]}}}, "in_rev-vdW-DF2": {"apart": {"CHCHCHCHCH*": "C to 3 Mo (×2); H to 1 Mo (×2); C to 1 Mo (×3)", "CHCHCCHCH*": "C to 3 Mo (×3); C to 1 Mo (×2)", "H*": "H to 3 Mo"}, "along_the_path": {"before": {"eV_against_the_top_on_the_structures_mesh": -0.32, "parting_C5–H6_Å": 1.16, "bonded": "C to 3 Mo (×2); H to 1 Mo (×2); C to 1 Mo (×2); C to 2 Mo"}, "top": {"eV_against_the_top_on_the_structures_mesh": 0.0, "parting_C5–H6_Å": 1.54, "bonded": "C to 3 Mo (×3); C to 1 Mo (×2); H to 1 Mo"}, "after": {"eV_against_the_top_on_the_structures_mesh": -0.88, "parting_C5–H6_Å": 2.71, "bonded": "C to 3 Mo (×3); C to 1 Mo (×2); H to 3 Mo"}}, "at_the_top": {"bonds_to_the_slab_Å": {"C1–Mo(s)": [2.15, 2.28, 2.4], "C3–Mo(s)": [2.24], "C5–Mo(s)": [2.22, 2.39, 2.55], "H6–Mo(s)": [1.8], "C7–Mo(s)": [2.26], "C9–Mo(s)": [2.16, 2.23, 2.51]}, "own_bonds_Å": {"C1–C3": 1.45, "C3–C5": 1.45, "C5–C7": 1.46, "C7–C9": 1.44}, "bader_charge_e": -1.97, "bader_charges_e": {"C1": -0.62, "C3": -0.15, "C5": -0.4, "C7": -0.15, "C9": -0.6}, "work_function_eV": {"clean": 4.84, "with_it": 4.49}, "d_band_centre_of_the_bonded_atoms_when_clean_eV": -0.21, "largest_move_of_a_slab_atom_Å": 0.14, "wavenumbers_cm-1": "970i 153 243 296 340 383 387 406 450 486 500 547 634 667 681 780 805 935 1018 1113 1117 1139 1158 1291 1308 1661 2651 2738 2994 3007", "structure_Å": "C1 0.00 0.00 1.60; H2 -0.88 0.46 2.15; C3 1.25 0.43 2.20; H4 1.24 1.13 3.05; C5 2.53 -0.06 1.71; H6 2.92 -1.55 1.72; C7 3.79 0.50 2.17; H8 3.78 1.22 3.00; C9 5.04 0.02 1.62; H10 5.94 0.38 2.19; Mo(s) -0.44 -1.47 0.11; Mo(s) -1.47 1.12 0.07; Mo(s) 1.25 1.15 0.08; Mo(s) 2.32 -1.50 0.03; Mo(s) 3.99 1.16 0.01; Mo(s) 6.73 1.03 0.07; Mo(s) 5.02 -1.52 0.11"}}, "run_times": ["a search for a fragment's poses with the learned potential PET-MAD (74 atoms): 337 s on 16 vCPUs (AMD EPYC).", "a search for a step's saddles with the learned potential PET-MAD (74 atoms): 315 s on 16 vCPUs (AMD EPYC).", "rev-vdW-DF2 search for a saddle and its ends in our DFT code, with the learned potential PET-MAD choosing the steps (74 atoms): 482 s on 16 vCPUs (AMD EPYC).", "rev-vdW-DF2 relaxation of a slab in our DFT code (64 atoms): 29 s on 16 vCPUs (AMD EPYC).", "rev-vdW-DF2 single point on a slab in our DFT code, with a search for lower electronic states, 3 runs (64 to 74 atoms): 19 to 451 s each on 16 vCPUs (AMD EPYC).", "r²SCAN+rVV10 single point on a slab in our DFT code, with a search for lower electronic states, 2 runs (64 to 74 atoms): 123 to 132 s each on 16 vCPUs (AMD EPYC).", "optB88-vdW single point on a slab in our DFT code, with a search for lower electronic states, 2 runs (64 to 74 atoms): 37 to 82 s each on 16 vCPUs (AMD EPYC).", "RPBE single point on a slab in our DFT code, with a search for lower electronic states, 2 runs (64 to 74 atoms): 32 to 62 s each on 16 vCPUs (AMD EPYC).", "searches for saddles and their ends with a learned potential, and not DFT (74 atoms): 14 s on one shared H100.", "rev-vdW-DF2 force constants of an adsorbate by finite differences in our DFT code, 2 runs (74 atoms): 455 to 461 s each on 16 vCPUs (AMD EPYC)."]}